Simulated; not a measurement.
{"material": "amorphous As₁₈S₈₂", "family": "infrared chalcogenide glasses", "design": {"base": "S", "second": "As", "second_percent": 18, "third": null, "third_percent": 0, "fourth": null, "fourth_percent": 0}, "nominal_atomic_percent": {"As": 18.0, "S": 82.0}, "method": "One cell of this glass, which learned potentials quenched from the melt and DFT then relaxed. One cell's values scatter about the glass's. The melts were cooled under a load, which was chosen to bring six trial glasses near their measured densities. So fast a quench leaves more disorder than a real glass has, and the composition may really crystallise or unmix. VASP then calculated the cells in r²SCAN+rVV10 at one k-point, without spin. A cell counts as relaxed if no force is over 0.15 eV/Å. A learned potential proposes how the ions follow a strain or a field, and directions in which it slides are pinned. That can leave one cell's modulus a fifth too high. The moduli are Voigt's averages, an upper bound. Neighbours are counted within 0.4 Å of the sum of their covalent radii but not across four-membered rings, and their means are over the atoms. The mean bond length averages each kind of bond's median. The formation energy is from the elements' crystals and molecules, whose runs had their own cutoff and k-meshes, with no correction. The electrons' responses are plain r²SCAN's. The spectrum is of independent electrons on a finer mesh, with the empty bands raised by HSE06's shift. Tauc's line is fitted where α is 100,000 to 400,000 per cm. The index is at 1550 nm, from that spectrum alone. The index leaves out the defects' absorption, below the Tauc gap or under 0.25 eV in r²SCAN. A nearly gapless cell's index can be a fifth from the others'.", "check_against_measurements": {"summary": "Against measurements on chalcogenide films and glasses, this method's mean error, and its root-mean-square error in a change, were: density 3% low and 4% (32 cases, and 1 with no value); Young's modulus 14% low and 20% (32 cases); index 7% high and 11% (18 cases); dielectric constant κ 4% high and 24% (8 cases, and 2 with no value); Tauc gap 22% low and 29% (27 cases). Over amorphous materials of all sorts, they were 1% high and 2% for 50 bond lengths, and 1% high and 13% for 53 coordination numbers. Between like materials the Tauc gap did no better than predicting no change. There were too few cases to judge dielectric constant κ. No formation energy or thermal conductivity was compared.", "properties": {"density": {"bar": "met", "least_change_taken_as_resolved": "10%"}, "Young's modulus": {"bar": "missed, with an error in a change of 20%, against a bar of 13% and 44% for predicting no change", "least_change_taken_as_resolved": "22%"}, "refractive index": {"bar": "missed, with an error in a change of 11%, against a bar of 3.5% and 22% for predicting no change", "least_change_taken_as_resolved": "13%"}, "mean bond length": {"bar": "missed, with an error in a change of 2.7% among films, against a bar of 2% and 22% for predicting no change", "least_change_taken_as_resolved": "4%"}, "mean coordination number": {"bar": "missed, with an error in a change of 13% (15% among films), against a bar of 10% and 69% for predicting no change", "least_change_taken_as_resolved": "17%"}}, "failed": {"Tauc gap, between like materials": "an error in a change of 29%, against a bar of 9% and 24% for predicting no change"}}, "atoms_in_the_cell": {"As": 18, "S": 82}, "density_g_per_cm3": 2.497, "youngs_modulus_gpa": 12.204, "mean_coordination": 2.18, "mean_bond_length_angstrom": 2.165, "formation_energy_ev_per_atom": 0.01, "static_dielectric_constant": 5.747, "refractive_index": 2.227, "tauc_gap_ev": 2.296, "bulk_modulus_gpa": 9.874, "shear_modulus_gpa": 4.716, "electronic_dielectric_constant": 4.992, "hse06_gap_between_levels_at_gamma_ev": 2.519, "failures": [], "structure_from_the_learned_potential": {"cubic_cell_side_angstrom": 13.8, "positions_angstrom": {"As": [[3.581, 6.413, 9.224], [8.627, 0.736, 11.898], [5.776, 0.457, 10.874], [1.285, 2.55, 11.957], [3.604, 0.28, 3.888], [8.876, 10.191, 13.111], [10.844, 11.92, 8.745], [13.456, 4.429, 9.652], [4.241, 4.303, 13.076], [2.511, 8.603, 6.753], [9.159, 5.233, 6.241], [3.105, 12.58, 0.778], [5.406, 3.524, 9.911], [12.513, 4.903, 12.904], [5.799, 9.02, 5.327], [0.533, 0.971, 2.613], [6.199, 2.555, 6.664], [11.424, 10.374, 3.873]], "S": [[6.971, 10.886, 6.033], [4.796, 10.748, 11.222], [0.883, 12.505, 0.133], [11.113, 13.609, 2.156], [0.771, 4.141, 13.5], [0.696, 9.273, 2.175], [7.739, 10.062, 9.209], [5.603, 0.385, 6.758], [12.785, 0.696, 9.65], [11.801, 0.171, 11.36], [0.868, 6.194, 5.07], [8.857, 2.75, 10.727], [13.654, 6.585, 8.902], [1.903, 12.299, 6.389], [0.19, 13.386, 6.691], [9.656, 5.703, 8.412], [9.881, 9.037, 11.353], [11.463, 11.969, 10.976], [7.551, 8.066, 8.876], [5.157, 10.323, 13.203], [1.421, 8.752, 10.971], [9.477, 3.493, 13.788], [11.979, 7.887, 0.527], [9.725, 13.293, 3.663], [3.848, 0.676, 7.907], [12.143, 5.936, 1.099], [9.611, 7.037, 11.844], [7.71, 13.239, 10.274], [10.362, 12.843, 0.45], [11.397, 2.913, 13.308], [10.751, 10.78, 0.446], [13.488, 3.086, 2.82], [1.783, 3.827, 10.098], [13.142, 9.776, 5.253], [6.125, 9.406, 3.077], [2.651, 6.409, 6.034], [8.057, 2.178, 5.385], [4.115, 12.658, 11.187], [0.498, 1.383, 5.716], [4.764, 3.279, 5.052], [13.457, 7.784, 10.551], [10.807, 12.223, 5.042], [3.042, 12.63, 8.072], [3.408, 2.202, 12.621], [12.42, 9.339, 7.111], [6.369, 11.001, 7.971], [9.081, 2.762, 1.867], [5.385, 3.62, 1.166], [4.173, 8.365, 8.237], [7.813, 7.174, 12.793], [3.707, 9.865, 5.328], [6.153, 5.421, 1.715], [1.359, 6.125, 3.064], [4.997, 6.037, 3.318], [2.193, 7.909, 2.579], [5.756, 5.15, 4.956], [11.775, 2.748, 3.957], [5.812, 0.382, 3.071], [6.162, 4.208, 11.892], [2.491, 7.486, 12.217], [11.259, 0.323, 8.325], [13.206, 3.854, 7.455], [9.52, 7.714, 8.159], [8.393, 8.352, 0.566], [10.244, 3.85, 3.155], [10.229, 7.247, 3.88], [6.228, 12.592, 1.874], [7.281, 11.069, 2.802], [1.165, 2.874, 6.928], [2.65, 1.741, 2.415], [6.606, 0.797, 12.937], [12.838, 10.834, 8.434], [3.318, 10.348, 0.295], [2.848, 12.18, 2.999], [5.524, 5.418, 8.639], [9.565, 2.986, 6.503], [11.094, 6.155, 5.378], [0.019, 8.76, 0.295], [4.288, 7.184, 11.28], [9.715, 9.082, 4.635], [0.177, 0.611, 0.37], [7.532, 2.807, 9.216]]}}, "structure_relaxed_by_dft": {"cubic_cell_side_angstrom": 13.831, "positions_angstrom": {"As": [[3.608, 6.451, 9.231], [8.526, 0.597, 11.851], [5.622, 0.499, 10.91], [1.294, 2.609, 11.964], [3.639, 0.294, 3.924], [8.987, 10.254, 13.115], [10.94, 11.927, 8.936], [13.596, 4.48, 9.675], [4.312, 4.278, 13.132], [2.431, 8.538, 6.713], [9.18, 5.23, 6.306], [3.091, 12.578, 0.787], [5.408, 3.567, 9.849], [12.502, 4.891, 13.048], [5.739, 9.084, 5.282], [0.546, 1.011, 2.63], [6.228, 2.574, 6.64], [11.378, 10.353, 3.963]], "S": [[6.833, 10.987, 5.986], [4.793, 10.807, 11.233], [0.832, 12.475, 0.314], [11.251, 13.622, 2.179], [0.806, 4.207, 13.51], [0.783, 9.204, 2.183], [7.699, 10.071, 9.165], [5.595, 0.425, 6.748], [12.707, 0.889, 9.707], [11.85, 0.254, 11.439], [0.851, 6.188, 4.976], [8.786, 2.711, 10.795], [13.766, 6.65, 8.953], [1.851, 12.364, 6.389], [0.157, 13.448, 6.747], [9.765, 5.736, 8.461], [9.967, 9.07, 11.387], [11.825, 12.069, 11.074], [7.555, 8.06, 9.006], [5.169, 10.413, 13.217], [1.418, 8.832, 11.02], [9.578, 3.192, 13.772], [12.008, 7.903, 0.578], [9.825, 13.319, 3.678], [3.828, 0.713, 7.894], [12.2, 5.965, 1.196], [9.7, 7.09, 11.911], [7.505, 13.285, 10.183], [10.487, 12.86, 0.489], [11.581, 2.826, 13.532], [10.764, 10.784, 0.586], [13.498, 3.119, 2.805], [1.88, 3.829, 10.088], [13.069, 9.671, 5.333], [6.124, 9.451, 3.046], [2.589, 6.341, 6.039], [8.096, 2.197, 5.364], [4.028, 12.683, 11.157], [0.387, 1.399, 5.733], [4.771, 3.33, 5.047], [13.524, 7.814, 10.632], [10.848, 12.258, 5.092], [3.041, 12.694, 8.048], [3.403, 2.22, 12.686], [12.335, 9.319, 7.205], [6.27, 10.958, 7.938], [9.134, 2.598, 1.884], [5.558, 3.574, 1.105], [4.127, 8.391, 8.181], [7.861, 7.208, 12.79], [3.594, 9.829, 5.275], [6.302, 5.365, 1.72], [1.434, 6.042, 3.011], [5.066, 6.024, 3.251], [2.274, 7.815, 2.468], [5.704, 5.22, 4.976], [11.797, 2.803, 3.947], [5.848, 0.39, 3.099], [6.168, 4.239, 11.831], [2.548, 7.52, 12.191], [11.19, 0.303, 8.429], [13.372, 4.046, 7.407], [9.519, 7.719, 8.21], [8.355, 8.432, 0.517], [10.234, 3.82, 3.085], [10.095, 7.277, 3.883], [6.259, 12.655, 1.876], [7.287, 11.119, 2.826], [1.169, 2.946, 6.817], [2.658, 1.797, 2.476], [6.547, 0.752, 12.967], [12.888, 10.826, 8.472], [3.343, 10.356, 0.295], [2.921, 12.217, 3.038], [5.537, 5.456, 8.57], [9.604, 2.983, 6.495], [11.04, 6.168, 5.335], [0.013, 8.767, 0.324], [4.339, 7.281, 11.255], [9.629, 9.095, 4.698], [0.264, 0.6, 0.378], [7.583, 2.839, 9.203]]}}, "run_times": ["melt and quench on a learned NEP in LAMMPS, and an anneal on PET-MAD-S 1.6, 6 runs (100 atoms): 1,095 to 1,455 s each on 4 vCPUs (AMD EPYC).", "r²SCAN+rVV10 relaxation in VASP, 6 runs (100 atoms): 422 to 1,596 s each on 16 vCPUs (AMD EPYC, Intel Xeon).", "r²SCAN response to a field in VASP, with no result: 66 s on 16 vCPUs (Intel Xeon).", "r²SCAN+rVV10 elastic constants in VASP, 6 runs (100 atoms): 971 to 1,699 s each on 16 vCPUs (AMD EPYC, Intel Xeon).", "HSE06 levels in VASP, 4 runs (100 atoms): 150 to 1,166 s each on 16 vCPUs (AMD EPYC, Intel Xeon).", "r²SCAN optical spectrum in VASP, 4 runs (100 atoms): 432 to 711 s each on 16 vCPUs (AMD EPYC).", "r²SCAN response to a field in VASP, 3 runs (100 atoms): 1,943 to 4,174 s each on 16 vCPUs (AMD EPYC, Intel Xeon).", "r²SCAN+rVV10 force constants in VASP, 2 runs (100 atoms): 482 to 685 s each on 16 vCPUs (AMD EPYC, Intel Xeon)."]}